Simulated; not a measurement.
{"formula": "Tl2BaTiF8", "space_group": "P2/m", "property": "relaxed structure and formation energy", "method": {"name": "r²SCAN", "program": "our DFT code", "known_error": "On oxides and halides in our tests, it missed measured formation enthalpies by 0.07 eV per atom and volumes by 1% on average. Its competing phases and elements may have used any of our builds. Put on one zero, their energies agreed within 0.13 meV per atom in nine of ten, but about one magnetic run in fifty ended in another state."}, "notes": ["A learned potential took the relaxation's first steps, and DFT finished it. No distortion of lower symmetry was looked for, except any that an order of spins or orbitals brings, so the crystal may be unstable against one.", "The values with spin–orbit coupling rest on a further run, with no atom moved. All the others leave it out. In our tests on six compounds, our DFT code and VASP differed by 0.01 eV per atom on average in the coupling's effect on the formation energy.", "The hull is built from a list of measured and predicted phases of these elements, in the same method. Most of those were relaxed by a learned potential and then loosely by DFT, which in a few left the potential's cell as it was.", "In our tests the cohesive energies of 22 transition metals missed by 0.4 eV per atom on average, and a compound carries its elements' errors in proportion.", "Without spin–orbit coupling, which lowers free atoms of Tl, Pb, Bi and Po, the cohesive energy is too high.", "A label such as F1 counts that element's sites, in the structure's order.", "Our list of phases has no other structure of this formula, so none was compared.", "The gap of a halide in r²SCAN is typically 25 to 35% too narrow, by our tests."], "values": {"formation_energy_eV_per_atom": -3.216, "energy_above_hull_meV_per_atom": 80, "cohesive_energy_eV_per_atom": 4.71, "band_gap_eV": 3.14, "gap_is_direct": false, "least_direct_gap_eV": 3.19, "density_g_per_cm3": 5.59, "volume_Å3_per_atom": 18.46, "magnetic_order": "none", "formation_energy_with_spin_orbit_eV_per_atom": -3.183, "band_gap_with_spin_orbit_eV": 3.12, "least_direct_gap_with_spin_orbit_eV": 3.18, "dimensions_of_bonding": 3, "is_polar": false, "nearest_neighbours_Å": {"Ti–F": 1.84, "Tl–F": 2.62, "Ba–F": 2.63}, "neighbours": {"Tl": "6 F (2 at 2.62, 2 at 2.83 and 2 at 2.85 Å) [2 more F at 3.32 Å]", "Ba": "8 F (2 at 2.63, 4 at 2.76 and 2 at 2.84 Å)", "Ti": "6 F (2 at 1.84 and 4 at 1.90 Å) [TiF₆ octahedron, angles 85 to 95°]", "F1": "2 Tl at 2.62 Å and 2 Ba at 2.63 and 2.84 Å", "F2": "1 Ti at 1.84 Å and 2 Tl at 2.83 Å", "F3": "1 Ti at 1.90 Å, 1 Ba at 2.76 Å and 1 Tl at 2.85 Å"}, "shortest_distances_of_other_pairs_Å": {"Tl–Tl": 3.63, "Ba–Ti": 3.84}, "lowest_mixture_of_other_formulas": [{"formula": "Tl2TiF6", "space_group": "P-3m1", "share_of_atoms": 0.75, "formation_energy_eV_per_atom": -2.999, "structure_is_from": "the Materials Project"}, {"formula": "BaF2", "space_group": "Fm-3m", "share_of_atoms": 0.25, "formation_energy_eV_per_atom": -4.183, "structure_is_from": "the Materials Project"}], "energy_above_that_mixture_meV_per_atom": 80}, "structure": {"cell": {"a": 4.561, "b": 7.688, "c": 6.343, "beta": 95.15}, "sites": [["Tl", "2i", 0, 0.2639, 0], ["Ba", "1g", 0.5, 0, 0.5], ["Ti", "1h", 0.5, 0.5, 0.5], ["F", "2m", -0.0025, 0, 0.2622], ["F", "2n", 0.1461, 0.5, 0.3361], ["F", "4o", 0.3903, 0.3174, 0.6792]], "relaxed_in": "r²SCAN", "before_relaxation": {"source": "a calculated one from the Alexandria database", "space_group": "P2/m", "cell": {"a": 4.73, "b": 7.756, "c": 6.438, "beta": 94.07}, "sites": [["Tl", "2i", 0, 0.2631, 0], ["Ba", "1g", 0.5, 0, 0.5], ["Ti", "1h", 0.5, 0.5, 0.5], ["F", "2m", 0.0224, 0, 0.2604], ["F", "2n", 0.1592, 0.5, 0.3373], ["F", "4o", 0.3862, 0.3168, 0.6778]]}}, "notes_on_the_results": {"notes": ["Through its 6 F, Tl shares edges with 2 Tl and 2 Ba, and corners with 2 Ba and 4 Ti. Through its 8 F, Ba shares edges with 4 Tl, 2 Ba and 2 Ti, and corners with 4 Tl. Through its 6 F, Ti shares edges with 2 Ba, and corners with 8 Tl.", "The formation energy is relative to hcp Tl, bcc Ba, ω-Ti (lower in r²SCAN than its usual form) and F₂ molecules.", "No moments survive from a start with parallel spins.", "The band gap is indirect, from the zone-boundary point k = (0.5, 0, −0.5) to the zone-boundary point k = (0.5, 0, 0). The least direct gap lies at a point near k = (0.37, 0, −0.32). Here k is in the reciprocal axes of the conventional cell."]}, "run_times": {"relaxation_and_ground_state": ["The learned potential PET-MAD, first guess at the structure, which DFT may not use (12 atoms): 12 s on 4 vCPUs (Intel Xeon).", "Our DFT code, r²SCAN single point, 2 runs (12 atoms): 10 s (36 k-points) and 19 s (40 k-points, spin-polarised) on 4 vCPUs (Intel Xeon).", "Our DFT code, r²SCAN relaxation (12 atoms, 40 k-points, 7 steps): 24 s on 4 vCPUs (Intel Xeon).", "Our DFT code, r²SCAN relaxation (12 atoms, 180 k-points, 2 steps): 15 s on 16 vCPUs (Intel Xeon).", "Our DFT code, r²SCAN single point with band energies (12 atoms, 40 k-points, bands at 101 k-points): 12 s on 16 vCPUs (Intel Xeon).", "Our DFT code, r²SCAN single point with band energies, 2 runs (12 atoms, 40 k-points): 13 s (bands at 10 k-points) and 19 s (bands at 43 k-points) on 4 vCPUs (Intel Xeon).", "Our DFT code, r²SCAN+SOC single point with band energies (12 atoms, 36 k-points, bands at 15 k-points): 15 s on 16 vCPUs (Intel Xeon).", "Together these used 18 vCPU-minutes."]}}